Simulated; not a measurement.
{"formula": "Sr2Ir", "space_group": "Fm-3m", "property": "phonon-limited electrical resistivity", "method": {"name": "Harmonic phonons and their coupling to the electrons by linear response in r²SCAN, without spin–orbit coupling, and then the Boltzmann equation, whose result our own script scales to the converged plasma energy", "program": "dft", "known_error": "In our tests it gave 0.35 to 1.6 times the measured resistivities of 37 compounds, and typically 0.85 times."}, "notes": ["The mesh of phonons stands for a supercell 15 Å wide. The electrons' smearing of 0.4 eV, with which the phonons were calculated, can hide a weak charge-density wave. For the sums over the Fermi surface, the phonons and their coupling were interpolated onto a much denser mesh.", "The wire is a square one along an edge of the cubic cell, whose walls scatter every electron diffusely. Wires in other directions may differ: in our two tests on cubic metals, they gave up to 7% more in NiAl, and about twice as much in ReO₃.", "In our tests on 20 superconductors, λ in r²SCAN was typically 1.5 times the value inferred from experiment."], "caution": "Some of these results are doubtful; see the notes after them.", "values": {"resistivity_300K_microohm_cm": 43, "resistivity_rise_300K_percent_per_K": 0.34, "resistivity_77K_microohm_cm": 9.5, "resistivity_of_8nm_wire_along_best_of_three_axes_300K_microohm_cm": 56, "current_weighted_mean_free_path_300K_nm": 4.5, "drude_lifetime_300K_fs": 9.9, "electronic_thermal_conductivity_by_wiedemann_franz_300K_W_per_m_K": 17, "plasma_energy_eV": 3.4, "root_mean_square_fermi_speed_1e6_m_per_s": 0.37, "states_of_both_spins_at_fermi_level_per_eV_per_atom": 1.04, "electron_phonon_coupling_lambda": 0.45, "transport_electron_phonon_coupling": 0.42, "phonon_energy_below_which_half_of_the_transport_coupling_lies_meV": 7.3, "phonon_energy_below_which_half_of_the_resistivity_at_77K_lies_meV": 6.9}, "structure": {"cell": {"a": 7.212}, "sites": [["Sr", "8c", 0.25, 0.25, 0.25], ["Ir", "4a", 0, 0, 0]], "relaxed_in": "r²SCAN", "starting_structure": "a calculated one from the Materials Project"}, "ground_state": {"method": "r²SCAN", "program": "dft", "energy_above_hull_meV_per_atom": 156, "magnetic_order": "none"}, "notes_on_the_results": {"notes": ["In μΩ cm, the resistivity is 1207 times the transport coupling, λ_tr, over the square of the plasma energy in eV, times 0.99 for how fully 300 K excites the phonons, and times 1.00 for the rest: the current favours the states that scatter least, and the bands change within kT of the Fermi level. The rise with temperature and the value at 77 K are by Ziman's formula, which at 77 K lay 10 to 80% above the full Boltzmann equation in our tests.", "The mean free path isn't scaled to the converged plasma energy, and its convergence with the mesh for the Fermi surface wasn't checked. With an eighth of the points on the mesh for the Fermi surface, the resistivity comes out within 1%, and the wire's differs by under 1%. The full mesh's density of states is within 3% of the converged one. The phonons' own mesh wasn't refined. The phonons were calculated directly at none of the wavevectors that would double the primitive cell, so an instability there could be missed.", "The Fermi level lies on a narrow peak, where the density of states is 31% above its mean over about 0.2 eV either way. The smeared phonons don't feel that peak, and scattering would wash it out, so λ may be too high. Spin–orbit coupling is left out, which may matter with Ir."]}, "run_times": {"this_property": ["r²SCAN single point (3 atoms, 5×5×5 k-mesh): 5 s on 4 vCPUs (AMD EPYC).", "r²SCAN relaxation, 2 runs (3 atoms): 7 s (432 k-points, 3 steps) and 10 s (13×13×13 k-mesh, 2 steps) on 4 vCPUs (AMD EPYC).", "r²SCAN DFPT electron–phonon coupling with its ground state, Boltzmann resistivity and Eliashberg equations (3 atoms, 9×9×9 k-mesh, 3×3×3 q-mesh, 24×24×24 fine k- and q-mesh): 2.3 min on 16 vCPUs (AMD EPYC).", "Together these used 39 vCPU-minutes."]}}